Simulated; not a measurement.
{"formula": "CdAl2Se4", "space_group": "Fd-3m", "property": "band gap", "method": {"name": "HSE06, without phonons or spin–orbit coupling, but for the values that name the coupling", "program": "dft", "known_error": "In our tests on 150 semiconductors to which it gave 1 to 4 eV, HSE06 missed the measured gap by 0.3 eV on average, and was up to about 1 eV too narrow in ionic ones."}, "notes": ["HSE06's band edges were sought on its k-mesh, at points where the ground state's bands lie at or near their edges, and where its own levels pointed to a narrower gap. So a place that symmetry doesn't fix is usually taken from those bands, and is only rough.", "In our tests on 16 gaps under 4 eV, HSE06 with the coupling was 0.2 eV narrower than measured on average, and it can be 1 eV narrower in an ionic crystal.", "Coordinates of k are in the reciprocal axes of the conventional cell.", "The remaining notes are on the crystal's structure and ground state.", "A real form can lie above another if it is made at high pressure or temperature. DFT can also misrank two forms, as r²SCAN puts rutile above anatase, and hcp Co above bcc."], "caution": "The crystal's structure or ground state is in some doubt; see the notes after the results.", "structure": {"origin_choice": 2, "cell": {"a": 10.865}, "sites": [["Cd", "8a", 0.125, 0.125, 0.125], ["Al", "16d", 0.5, 0.5, 0.5], ["Se", "32e", 0.2636, 0.2636, 0.2636]], "relaxed_in": "r²SCAN", "starting_structure": "a calculated one from the Materials Project"}, "values": {"band_gap_eV": 2.39, "gap_type": "indirect", "valence_top_at": "near k = (0.4, 0.4, 0)", "conduction_bottom_at": "Γ", "least_direct_gap_eV": 2.44, "least_direct_gap_at": "Γ", "band_gap_with_spin_orbit_eV": 2.3}, "measured": ["Measured on CdAl2Se4 (I-4): band gap 3.08 eV (13 K, optical energy gap).", "Measured on CdAl2Se4 (I-4): band gap 3.07 eV (single crystal, 85 K, transmittance and reflectance).", "Measured on Al2CdSe4 (I-4): band gap 2.95 eV (single crystal, 295 K, transmittance and reflectance)."], "ground_state": {"method": "r²SCAN", "program": "dft", "energy_above_hull_meV_per_atom": 58, "band_gap_eV": 2.05, "magnetic_order": "none"}, "notes_on_the_results": {"notes": ["The gap with spin–orbit coupling is HSE06's, less the 0.09 eV that the coupling takes from the gap in r²SCAN on this structure.", "In r²SCAN the coupling makes the gap direct.", "The remaining notes are on the crystal's structure and ground state.", "The crystal lies 58 meV per atom above another structure of this formula, a measured one (COD 1537367) in space group I-4."]}, "run_times": {"this_property": ["HSE06 single point with band energies (14 atoms, 3×3×3 k-mesh, bands at 4 k-points): 22 s on 16 vCPUs (AMD EPYC).", "r²SCAN+SOC single point with band energies (14 atoms, 3×3×3 k-mesh, with a search for the band edges over many further k-points): 11 s on 16 vCPUs (AMD EPYC).", "Together these used 8.8 vCPU-minutes.", "Of these, the runs added for a study of the band edges with spin–orbit coupling (methods run: r²SCAN+SOC) used 2.9 vCPU-minutes.", "A calculation may also rest on runs that weren't added for it."]}}